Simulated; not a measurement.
{"material": "amorphous Ge₃₃S₃₁Te₂₉Se₇", "nominal_atomic_percent": {"Ge": 33.0, "S": 31.0, "Se": 7.0, "Te": 29.0}, "how_its_cells_were_made": "A learned potential (a NEP) cooled 6 melts of about 100 atoms (starting temperature 1200 K) at 0.7 K/ps, under 0.3 GPa, and another, PET-MAD, annealed them. VASP, in r²SCAN+rVV10 without spin, then relaxed each glass's atoms and volume at 0 K. The melts were cooled under a load, which was chosen to bring six trial glasses near their measured densities. So fast a quench leaves more disorder than a real glass has, and the composition may really crystallise or unmix.", "cell": "Number 3 of 6. One cell's values scatter about the glass's.", "atoms_in_the_cell": {"Ge": 33, "S": 31, "Se": 7, "Te": 29}, "structure": {"method": "A learned potential's quench, last relaxed in r²SCAN+rVV10 by our DFT code.", "cubic_cell_side_angstrom": 14.437, "positions_angstrom": {"Ge": [[9.07, 4.55, 2.75], [0.92, 10.3, 8.58], [8.45, 6.84, 8.4], [8.25, 1.7, 0.71], [9.56, 2.21, 9.25], [1.24, 3.97, 11.54], [1.25, 0.31, 4.79], [13.1, 1.5, 11.8], [14.24, 3.39, 0.17], [8.1, 5.01, 6.03], [9.17, 5.77, 10.56], [8.28, 13.25, 12.93], [5.2, 3.84, 12.47], [4.98, 0.11, 12.13], [7.26, 6.66, 0.57], [0.02, 12.62, 11.47], [6.06, 9.19, 3.14], [3.57, 1.36, 6.59], [5.11, 5.46, 0.69], [1.63, 4.13, 7.09], [3.38, 11.85, 10.74], [10.73, 1.97, 5.4], [2.66, 12.31, 14.18], [12.39, 5.4, 2.32], [0.79, 3.74, 3.72], [7.59, 12.56, 1.72], [10.37, 13.18, 7.27], [2.3, 12.68, 6.01], [12.17, 8.98, 1.79], [6.93, 1.16, 6.49], [14.25, 6.78, 8.53], [8.37, 12.93, 8.66], [3.14, 7.67, 2.22]], "S": [[5.44, 3.27, 0.22], [3.28, 1.22, 4.37], [2.44, 4.53, 5.06], [1.35, 6.17, 10.14], [8.7, 2.88, 6.57], [14.21, 1.32, 13.74], [14.1, 2.08, 4.69], [12.66, 13.86, 11.07], [9.78, 6.37, 6.63], [6.94, 0.18, 1.95], [14.22, 2.6, 10.27], [0.69, 8.44, 7.29], [7.24, 11.67, 14.13], [7.13, 0.68, 12.52], [13.99, 4.93, 7.31], [6.64, 5.8, 7.51], [0.43, 12.17, 7.42], [3.91, 14.2, 14.04], [10.74, 5.58, 3.8], [4.03, 5.64, 2.59], [11.94, 6.99, 0.79], [14.17, 4.95, 13.07], [12.33, 3.43, 1.33], [14.16, 5.72, 3.6], [1.68, 1.98, 7.65], [7.52, 0.54, 8.83], [4.73, 8.99, 1.33], [3.86, 13.75, 7.4], [5.33, 12.93, 10.64], [7.25, 5.05, 3.98], [8.82, 5.02, 0.57]], "Se": [[3.29, 10.28, 8.96], [9.57, 2.28, 2.81], [5.25, 2.85, 7.21], [1.71, 3.17, 1.59], [4.15, 2.13, 11.15], [3.37, 10.56, 12.73], [1.89, 13.67, 10.51]], "Te": [[10.61, 2.32, 11.96], [1.21, 7.65, 0.53], [11.08, 10.52, 14.37], [13.93, 10.2, 10.72], [5.09, 8.06, 5.28], [8.3, 8.31, 2.26], [0.06, 12.2, 13.98], [13.09, 11.15, 5.31], [6.84, 11.05, 7.62], [11.4, 10.81, 7.45], [7.33, 3.92, 10.9], [9.65, 7.77, 12.17], [10.92, 9.8, 3.97], [9.4, 12.06, 10.93], [11.46, 4.6, 10.24], [10.4, 12.3, 2.0], [12.01, 7.5, 9.42], [3.81, 6.05, 12.92], [2.49, 8.62, 4.51], [9.57, 13.95, 4.93], [2.83, 12.13, 2.35], [0.48, 13.58, 2.58], [10.28, 14.33, 14.3], [6.95, 7.76, 12.66], [11.66, 0.9, 8.0], [6.39, 11.65, 3.78], [3.2, 5.5, 8.7], [8.18, 9.29, 9.33], [0.21, 9.64, 2.22]]}}, "density": {"method": "The volume that VASP's r²SCAN+rVV10 gave after the learned potential's quench.", "known_error": "It was about 4% under the measured density in 32 chalcogenide glasses and films.", "g_per_cm3": 4.22}, "thermal_conductivity": {"method": "Calculated by the harmonic theory of Allen and Feldman, in r²SCAN+rVV10 without spin, by our plane-wave PAW DFT code. That relaxed the cell's atoms again at its volume, to 0.003 eV/Å, and found its force constants by perturbation theory, at 300 eV and Γ. They were interpolated to 4×4×4 wavevectors, with the long-ranged forces of the Born charges. A mode's diffusivity sums its couplings to the others by the heat flux, and we gave that sum's delta function a Gaussian's standard deviation of 0.45 meV, which is four spacings of the lower half of the modes. The modes have Bose–Einstein statistics, and the structure is frozen at every temperature. Anharmonicity, the long free paths of sound waves, any electrons' heat and a film's interfaces are left out.", "known_error": "It usually reads low, and it failed its check on changes. For about 35 chalcogenide glasses and films at room temperature, it gave a median of about 0.75 of the measured value, and 0.6 to 1.15 for eight in ten. Most bulk selenides read about 0.7, as did Ge₂Sb₂Te₅, the best-measured film, while one laboratory's films and two Te-rich glasses mostly read high. It followed the changes among bulk Ge–Ga–Se glasses, but among like tellurides it did worse than assuming none. Other temperatures are unchecked, and many such glasses soften or crystallise below 600 K.", "at_300_k_w_per_m_k": 0.152, "along_x_y_and_z_at_300_k_w_per_m_k": [0.135, 0.164, 0.158], "by_temperature_w_per_m_k": {"100 K": 0.134, "150 K": 0.144, "200 K": 0.148, "250 K": 0.151, "300 K": 0.152, "400 K": 0.154, "500 K": 0.154, "600 K": 0.155}}, "dielectric_response": {"method": "Perturbation theory in r²SCAN+rVV10 by our DFT code, on one shifted k-point, with the ions' part from the harmonic modes at Γ. One soft mode can dominate that part in a cell.", "known_error": "These weren't checked against measurements, and defect levels in a quenched cell's gap can inflate them. In 99 chalcogenide cells the electronic constant was a median 6% above that of a method in VASP, and the static one 9%. In this cell, the program warned that the k-points may be too few for this response.", "electronic_dielectric_constant": 9.58, "static_dielectric_constant": 17.2, "mean_born_charges_e": {"Ge": 2.47, "S": -1.8, "Se": -1.51, "Te": -0.52}}, "run_times": ["r²SCAN+rVV10 relaxation, perturbation theory with a field and Allen–Feldman sums in our DFT code (100 atoms): 951 s on 16 vCPUs (AMD EPYC)."]}